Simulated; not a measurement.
{"formula": "CaZn2", "space_group": "Imma", "property": "the elastic constants, and the bulk, shear and Young's moduli", "method": {"name": "small strains, starting from the crystal as relaxed in OFR2", "program": "VASP 6.6.1", "run_in": "OFR2", "as_run": ["VASP strained the relaxed crystal, in OFR2."], "in_general": "The cell is strained slightly along each independent direction, its atoms are relaxed, and the elastic constants are read from the stresses, in the ground state's own method and magnetic order. The moduli are Hill's means for a dense polycrystal at 0 K. They say how a perfect crystal gives at first, and nothing of when it yields or breaks. Our DFT code, VASP or ABINIT gives the forces and stresses, and our own scripts fit the constants to them. Outside our DFT code they also relax the atoms, and they correct VASP's stress for its cutoff."}, "notes": ["VASP strained the relaxed crystal, in OFR2."], "values": {"bulk_modulus_in_GPa": 53, "shear_modulus_in_GPa": 28, "Young's_modulus_in_GPa": 71}, "structure": {"cell": {"a": 4.475, "b": 7.243, "c": 7.403}, "sites": [["Ca", "4e", 0, 0.25, 0.0516], ["Zn", "8h", 0, 0.0631, 0.6639]], "relaxed_in": "OFR2", "starting_structure": "a calculated one from the Materials Project"}, "notes_on_the_results": {"notes": ["Elastic constants in GPa (atoms relaxed under strains of about 2%, x along a and y in the plane of a and b): C₁₁ = 120, C₁₂ = 17.1, C₁₃ = 40.8, C₂₂ = 95.0, C₂₃ = 34.3, C₃₃ = 77.2, C₄₄ = 25.6, C₅₅ = 35.0, C₆₆ = 19.2.", "A polycrystal, by Hill's mean: bulk modulus 52.6 GPa, shear modulus 27.8 GPa, Young's modulus 71.0 GPa, Poisson's ratio 0.28."]}, "run_times": {"this_calculation": ["The learned potential PET-OMat, finite-difference Hessian to precondition DFT's relaxation, 6 runs (6 atoms): 14 to 15 s each on 4 vCPUs (AMD EPYC), summing to 85 s.", "VASP, OFR2 relaxation in a fixed cell for the elastic constants, 6 runs (6 atoms, 15×15×15 k-mesh): from 61 min to 3.7 h (both of those: 3 steps) on 32 vCPUs, summing to 11 h.", "Together these used 366 vCPU-hours."]}}